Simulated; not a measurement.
{"subject": "Diffusion of one Sb adatom on monolayer 1T-ZrS₂", "series": ["Adatoms on monolayer 1T-ZrS₂, in which the adatom changes", "Sb adatoms on free-standing monolayers, in which the monolayer changes"], "substrate": "The cell has Zr₁₆S₃₂ and one adatom, in 14.71 × 14.71 Å at 60°, and is 18.4 Å high. The sheet is free-standing, with no atom held, and its unstrained r²SCAN+rVV10 lattice constant is 3.678 Å. The clean slab was relaxed in each semilocal method, also from one random shake, which found nothing lower by over 0.02 eV.", "method": {"r²SCAN+rVV10": "Plane-wave PAW in the DFT code, with a cutoff of 450 eV (the middle of a smooth one), 2 × 2 k-points centred on Γ, Gaussian smearing of 0.01 eV extrapolated to zero, and a dipole correction. Spin is collinear, with a free moment. Each site and saddle is converged to 0.03 eV/Å on DFT's own forces, and each saddle's DFT curvature along its path is negative or nearly zero, unless a doubt says otherwise. Forces had an SCF tolerance of 1e-6 eV an atom, which is looser than the default. Each energy had the default, and the program's search for lower electronic states.", "rev-vdW-DF2": "Converged in the same way at its own lattice constant (-0.4%), with a cutoff of 420 eV. It had a search of its own, from r²SCAN+rVV10's paths. Its search took in a site that another search had found, and that proved lower in this method.", "PBEsol": "Converged in the same way at its own lattice constant (-1.2%), with a cutoff of 420 eV. r²SCAN+rVV10's points didn't give its barriers, so it had a search of its own, from those paths.", "HSE06+D3(BJ)": "Single points on r²SCAN+rVV10's structures, at 420 eV, with the search for lower electronic states. D3 has its published weights, under which its coefficients can jump along a path, so the barriers are HSE06's without it. Only each route's highest saddle was repeated.", "search": "The learned potential PET-MAD-S v1.6.0 and then PET-OMat-S v1.0.0, corrected to this case's 68 r²SCAN+rVV10 points, proposed the structures. From 8 unlike places it found 2 sites and traced 3 paths between sites. Exchange with the surface's atoms isn't covered. Every energy here is DFT's, but which sites a saddle joins, and the stability of each point in other directions, rest on that corrected potential.", "left_out": "The energies have no zero-point or thermal part, and no spin–orbit coupling. The cell is neutral, and the surface has no defects but those named."}, "known_errors": ["Against 87 measured barriers on flat faces, mostly of metals, r²SCAN+rVV10's median error is 26% (0.08 eV), more often too high than too low, which misses our mark of 20%. Between cases that share an adatom or a substrate and differ by over 0.1 eV, it has the right order in 169 of 186 pairs, with a mean error of 47% of the mean difference. The measurements have errors too, and those of different laboratories sometimes differ severalfold. Only 9 of them aren't on metals (Ge(001), Si(001), TiO2(110), graphene), and there the median error is 31% (0.09 eV), or 26% in PBEsol.", "Against 26 measured adsorption energies of metal atoms, nearly all on metals, r²SCAN+rVV10's median error is 26% (0.53 eV; always guessing the measured median gives 15%), and it binds too strongly in 21. That misses our mark of 10%.", "A harder search from other starts, begun on another potential, was made for 10 random cases of this sort. It changed 1 of 8 barriers by over 0.03 eV (+0.03 eV), and 1 more had a value in only one of the searches. Rearranged structures are only met by chance, and it met one over 0.1 eV below the usual search's lowest in none of those cases. In one its lowest site was 0.4 eV (15%) higher.", "In 5 random cases on sheets, a wider cell changed barriers by a mean of 0.01 eV (2% of their mean size) and at most 0.02 eV, and adsorption energies by a mean of 0.03 eV (1% of their mean size) and at most 0.08 eV. In 1 case the larger cell gave no barrier."], "meanings": "An adsorption energy is from the clean slab and the free atom, and is negative where the atom binds. A barrier for hopping is the highest saddle on the lowest route that was found from the adatom's lowest site to a copy of it, less that site's energy. A structure counts as rearranged, and not as a site, if an atom of the slab has left its place, or if the adatom lies over 2 Å below where it would touch the slab from above (by covalent radii).", "doubts": ["Some of these results are doubtful; see the notes after them."], "energies_eV": {"barrier for hopping, in the easiest direction": {"r²SCAN+rVV10": 0.276, "rev-vdW-DF2": 0.34, "PBEsol": 0.401, "HSE06": 0.404}, "adsorption energy": {"r²SCAN+rVV10": -0.804, "rev-vdW-DF2": -1.166, "PBEsol": -1.447, "HSE06+D3(BJ)": -1.072}}, "agreement_between_methods": ["The barrier for hopping spans 0.128 eV among these 4 methods, or 36% of their mean size.", "The adsorption energy spans 0.643 eV among these 4 methods, or 57% of their mean size.", "They agree on the sign of each energy that more than one of them gives."], "rates_per_second": {"about": "At 25, 100, 250 and 400 °C, for crossing one copy of that saddle from the site that its barrier counts from, by transition-state theory with no tunnelling or recrossing. The prefactors haven't been checked against measurements, and an error of 0.1 eV in a barrier changes a rate 49-fold at 25 °C and 5.6-fold at 400 °C.", "hopping, in the easiest direction": {"prefactor": "6.2e12, 7.8e12, 1.1e13, 1.4e13 (assumed to be kT/h, so these rates may be tenfold off or more)", "r²SCAN+rVV10": "1.3e8, 1.5e9, 2.4e10, 1.2e11", "rev-vdW-DF2": "1.1e7, 2.0e8, 5.8e9, 4.0e10", "PBEsol": "1.0e6, 3.0e7, 1.5e9, 1.4e10", "HSE06": "9.2e5, 2.7e7, 1.4e9, 1.3e10", "fastest_over_slowest": "1.5e2, 54, 17, 9.1"}}, "routes_in_r²SCAN+rVV10": {"barrier for hopping, in the easiest direction": "Routes of this height span the whole plane. On the corrected potential one of them has 3 moves, of 1.4, 1.4 and 1.4 Å, and advances by (1.8, -3.2) Å."}, "sites_and_saddles_in_r²SCAN+rVV10": {"lowest site": {"place": "0.3 Å from a bond's middle", "nearest_neighbours_A": "1 S at 2.42, 1 Zr at 3.01", "height_over_the_clean_slab's_outermost_atom_A": 1.9, "most_displaced_atom_of_the_slab": "Zr, by 0.44 Å", "adatom's_Bader_charge_e": 0.38, "adatom's_Hirshfeld_moment_muB": 0.81, "cell's_moment_muB": 1.0, "highest_filled_and_lowest_empty_level_at_the_sampled_k_points_from_the_vacuum_eV": {"r²SCAN+rVV10": [-5.65, -4.97], "HSE06+D3(BJ)": [-5.82, -4.78]}, "atoms_around_the_adatom_A": "Sb 0.00 0.00 0.00; S 0.00 -1.61 -1.81; Zr 0.00 0.79 -2.90; S 2.01 1.95 -1.81; S -2.02 1.95 -1.81; S 3.67 -1.35 -1.91; S -3.67 -1.35 -1.91"}, "saddle of the hop": {"energy_over_the_lowest_site_eV": 0.276, "place": "a bond's middle", "nearest_neighbours_A": "1 S at 2.42, 2 S at 3.54, 1 Zr at 3.69", "height_over_the_clean_slab's_outermost_atom_A": 2.14, "most_displaced_atom_of_the_slab": "Zr, by 0.15 Å", "adatom's_Bader_charge_e": 0.54, "adatom's_Hirshfeld_moment_muB": 1.48, "cell's_moment_muB": 1.49, "adatom's_rough_share_of_the_motion_along_the_path": 0.37, "atoms_around_the_adatom_A": "Sb 0.00 0.00 0.00; S -1.00 0.57 -2.13; S 2.78 0.56 -2.12; S 0.90 -2.69 -2.12; Zr 0.96 -0.55 -3.52; S 0.90 3.70 -2.14; S -2.76 -2.63 -2.14"}, "other site 1": {"energy_over_the_lowest_site_eV": 0.214, "place": "the site above S", "nearest_neighbours_A": "1 S at 2.42", "height_over_the_clean_slab's_outermost_atom_A": 2.34, "most_displaced_atom_of_the_slab": "Zr, by 0.17 Å", "adatom's_Bader_charge_e": 0.56, "adatom's_Hirshfeld_moment_muB": 1.73, "cell's_moment_muB": 1.5, "atoms_around_the_adatom_A": "Sb 0.00 0.00 0.00; S -0.05 -0.02 -2.42; S 3.59 -0.03 -2.36; S 1.76 3.13 -2.36; S 1.78 -3.16 -2.36; S -1.86 3.14 -2.36; S -1.88 -3.17 -2.36; S -3.69 -0.03 -2.36"}}, "in_the_other_searches": {"rev-vdW-DF2": {"lowest site": {"place": "0.7 Å from the site above Zr", "nearest_neighbours_A": "2 S at 2.49, 1 Zr at 3.04", "size_of_the_adatom's_moment_muB": 0.0}, "saddle of the easiest hop": {"place": "0.2 Å from the site above S", "nearest_neighbours_A": "1 S at 2.44", "size_of_the_adatom's_moment_muB": 1.68}}, "PBEsol": {"lowest site": {"place": "0.6 Å from the site above Zr", "nearest_neighbours_A": "2 S at 2.46, 1 Zr at 2.99", "size_of_the_adatom's_moment_muB": 0.0}, "saddle of the easiest hop": {"place": "0.6 Å from the site above a chalcogen of the lower plane", "nearest_neighbours_A": "1 S at 2.49, 1 S at 2.57, 1 Zr at 2.88", "size_of_the_adatom's_moment_muB": 0.0}}}, "clean_surface": {"band_edges_on_a_Γ_centred_3x3_mesh_from_the_vacuum_eV": {"r²SCAN+rVV10": [-6.8, -5.26], "HSE06+D3(BJ)": [-7.11, -5.08]}, "the_same_at_the_k_points_of_the_adatom's_runs,_which_can_miss_the_edges": {"r²SCAN+rVV10": [-6.8, -5.27], "HSE06+D3(BJ)": [-7.11, -5.08]}}, "free_atom": {"moment_muB": {"r²SCAN+rVV10": 3.0, "rev-vdW-DF2": 3.0, "PBEsol": 3.0, "HSE06+D3(BJ)": 3.0}}, "notes_on_the_results": {"doubts": ["In r²SCAN+rVV10 the saddle of the hop and other site 1 have partly filled or nearly touching levels, so the energy and moment there may depend on the cell and the k-mesh, and no polaron was sought.", "For the saddle of the hop, the program warned in HSE06+D3(BJ) of changed filling.", "For the saddle of the hop, the program warned in HSE06+D3(BJ) that the state's uneven filling of the k-points may be an artefact of exact exchange.", "In HSE06+D3(BJ) the saddle of the hop has partly filled or nearly touching levels, so the energy and moment there may depend on the cell and the k-mesh, and no polaron was sought.", "In rev-vdW-DF2 the spin differs between a site and its saddle. The barrier assumes that it changes freely, and a crossing of the two states elsewhere on the path could lie higher."]}, "run_times": ["r²SCAN+rVV10 scan of a sheet's lattice constant in the DFT code (3 atoms): 15 s on 8 vCPUs (AMD EPYC).", "r²SCAN+rVV10 relaxation of a clean slab (48 atoms): 91 s on 16 vCPUs (AMD EPYC).", "search for sites and paths on the learned potential PET-MAD-S v1.6.0 (49 atoms): 48 s on 8 vCPUs (Intel Xeon).", "r²SCAN+rVV10 single points that steer the search in the DFT code, 9 runs (49 atoms): 12 to 37 s each on one H100.", "search for sites and paths on the learned potential PET-OMat-S v1.0.0, corrected to the DFT points so far, 20 runs (49 atoms): 61 to 430 s each on 8 vCPUs (AMD EPYC, Intel Xeon).", "r²SCAN+rVV10 points that settle a minimum, and its search for lower states, in the DFT code, 4 runs (49 atoms): 36 to 162 s each on one H100.", "r²SCAN+rVV10 points that settle a saddle, and its search for lower states, in the DFT code, 5 runs (49 atoms): 32 to 163 s each on one H100.", "r²SCAN+rVV10 single point of a clean slab, with the search for lower states, in the DFT code (48 atoms): 91 s on 16 vCPUs (AMD EPYC).", "r²SCAN+rVV10 states of a free atom in the DFT code (1 atoms): 40 s on 8 vCPUs (AMD EPYC).", "r²SCAN+rVV10 single point of a clean slab, for its band edges, in the DFT code (48 atoms): 8 s on one H200.", "rev-vdW-DF2 scan of a sheet's lattice constant in the DFT code (3 atoms): 20 s on 8 vCPUs (AMD EPYC).", "rev-vdW-DF2 relaxation of a clean slab, 2 runs (48 atoms): 13 to 60 s each on 16 vCPUs (AMD EPYC).", "rev-vdW-DF2 single point of a clean slab, with the search for lower states, in the DFT code (48 atoms): 45 s on 16 vCPUs (AMD EPYC).", "rev-vdW-DF2 states of a free atom in the DFT code (1 atoms): 35 s on 8 vCPUs (Intel Xeon).", "rev-vdW-DF2 points that settle a minimum, and its search for lower states, in the DFT code, 3 runs (49 atoms): 24 to 38 s each on one H100.", "rev-vdW-DF2 points that settle a saddle, and its search for lower states, in the DFT code, 5 runs (49 atoms): 31 to 52 s each on one H100.", "PBEsol scan of a sheet's lattice constant in the DFT code (3 atoms): 11 s on 8 vCPUs (AMD EPYC).", "PBEsol relaxation of a clean slab, 2 runs (48 atoms): 12 to 39 s each on 16 vCPUs (AMD EPYC).", "PBEsol single point of a clean slab, with the search for lower states, in the DFT code (48 atoms): 30 s on 16 vCPUs (AMD EPYC).", "PBEsol states of a free atom in the DFT code (1 atoms): 12 s on 8 vCPUs (AMD EPYC).", "PBEsol points that settle a minimum, and its search for lower states, in the DFT code, 4 runs (49 atoms): 26 to 46 s each on one H100.", "PBEsol points that settle a saddle, and its search for lower states, in the DFT code, 7 runs (49 atoms): 32 to 77 s each on one H100.", "PBEsol single points that steer the search in the DFT code, 2 runs (49 atoms): 13 to 14 s each on one H100.", "HSE06+D3(BJ) single point of a clean slab, with the search for lower states, in the DFT code (48 atoms): 27 s on one H200.", "HSE06+D3(BJ) states of a free atom in the DFT code (1 atoms): 36 s on 8 vCPUs (Intel Xeon).", "HSE06+D3(BJ) single point of a clean slab, for its band edges, in the DFT code (48 atoms): 14 s on one H200.", "HSE06+D3(BJ) single points, with the search for lower states, in the DFT code (49 atoms): 111 s on one H100.", "rev-vdW-DF2 single points that steer the search in the DFT code, 5 runs (49 atoms): 11 to 22 s each on one H100."]}